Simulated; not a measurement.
{"material": "amorphous Sb₂₀Se₈₀", "nominal_atomic_percent": {"Sb": 20.0, "Se": 80.0}, "how_its_cells_were_made": "A learned potential (a NEP) made 4 melts of about 100 atoms. Molecular dynamics on the forces of r²SCAN+rVV10, by our DFT code at Γ and a low cutoff, cooled them from 1200 to 300 K at 14 K/ps, under 0.3 GPa. The same functional and build, without spin, then relaxed each glass's atoms and volume at 0 K. The load was chosen to bring six trial glasses near their measured densities when a learned potential cooled them. So fast a quench leaves more disorder than a real glass has, and keeps some of its melt's bonds. The composition may really crystallise or unmix.", "cell": "Number 3 of 4. One cell's values scatter about the glass's.", "atoms_in_the_cell": {"Sb": 20, "Se": 80}, "structure": {"method": "A quench on DFT's forces, last relaxed in r²SCAN+rVV10 by our DFT code.", "cubic_cell_side_angstrom": 14.674, "positions_angstrom": {"Sb": [[14.44, 0.38, 13.78], [12.07, 9.77, 10.95], [11.55, 0.87, 6.03], [9.94, 1.01, 1.22], [9.06, 12.5, 10.54], [9.87, 9.45, 7.78], [11.9, 6.32, 8.68], [7.87, 1.68, 8.75], [9.82, 12.67, 3.78], [7.95, 2.26, 12.44], [13.7, 13.38, 3.08], [6.46, 11.43, 6.79], [5.5, 2.47, 1.3], [5.74, 6.14, 14.55], [13.54, 13.42, 9.46], [0.84, 5.94, 5.18], [1.32, 2.42, 10.29], [3.93, 14.4, 8.01], [9.24, 7.2, 12.59], [2.84, 11.7, 5.01]], "Se": [[7.86, 8.92, 14.02], [5.13, 6.59, 9.04], [1.33, 1.93, 0.4], [3.06, 11.7, 1.24], [0.54, 10.42, 5.31], [7.21, 0.27, 10.85], [6.26, 12.46, 4.26], [12.11, 12.49, 4.99], [4.81, 3.16, 10.87], [13.95, 2.12, 11.92], [9.36, 9.81, 10.43], [5.88, 9.95, 10.92], [6.33, 0.51, 14.43], [10.54, 3.28, 6.59], [13.69, 4.1, 5.16], [6.42, 14.03, 7.06], [4.36, 5.63, 3.47], [0.71, 11.47, 12.45], [12.03, 12.26, 11.49], [0.4, 10.2, 3.01], [8.45, 5.53, 7.78], [8.36, 12.44, 13.07], [0.05, 7.13, 1.18], [6.55, 11.84, 9.68], [12.72, 1.71, 0.68], [3.25, 11.85, 7.55], [8.92, 6.37, 5.61], [9.15, 11.75, 6.86], [12.13, 3.8, 8.29], [9.02, 3.42, 10.31], [3.24, 0.59, 0.33], [12.89, 6.68, 2.6], [0.7, 7.88, 12.37], [5.41, 2.77, 8.62], [4.06, 8.55, 8.4], [0.91, 0.6, 8.54], [7.21, 5.55, 12.49], [11.4, 4.59, 12.26], [13.51, 1.29, 2.87], [12.39, 9.94, 8.34], [3.76, 10.86, 11.4], [5.07, 11.56, 0.03], [8.63, 4.02, 3.22], [1.67, 1.34, 5.03], [4.39, 7.36, 12.61], [3.23, 13.83, 2.24], [0.53, 9.73, 10.83], [13.07, 5.73, 10.96], [5.75, 5.21, 5.31], [11.97, 5.27, 14.41], [7.4, 7.22, 9.04], [3.11, 8.02, 6.3], [9.34, 0.4, 4.75], [1.09, 5.41, 7.74], [3.84, 0.56, 5.53], [12.93, 4.36, 2.94], [11.07, 13.29, 1.49], [10.12, 1.1, 13.3], [10.66, 14.43, 8.26], [7.55, 14.44, 1.6], [4.17, 9.39, 4.72], [4.29, 4.01, 14.26], [10.28, 6.94, 0.23], [3.41, 1.36, 11.47], [7.79, 9.0, 3.9], [0.38, 14.06, 5.35], [12.04, 0.82, 9.93], [11.48, 9.03, 5.18], [1.63, 8.18, 2.55], [9.45, 10.66, 14.09], [1.07, 13.24, 10.91], [14.33, 7.27, 8.06], [6.97, 3.28, 4.67], [6.79, 10.72, 2.72], [10.12, 9.2, 3.27], [11.26, 6.63, 5.5], [7.76, 3.87, 0.98], [2.52, 8.31, 13.73], [2.45, 4.32, 3.88], [4.48, 12.65, 12.72]]}}, "density": {"method": "The volume that r²SCAN+rVV10 gave in our DFT code, after its own quench.", "known_error": "It wasn't checked against measurements of glasses with Sb or Te.", "g_per_cm3": 4.6}, "thermal_conductivity": {"method": "Calculated by the harmonic theory of Allen and Feldman, in r²SCAN+rVV10 without spin, by our plane-wave PAW DFT code. That relaxed the cell's atoms again at its volume, to 0.003 eV/Å, and found its force constants by perturbation theory, at 300 eV and Γ. They were interpolated to 4×4×4 wavevectors, with the long-ranged forces of the Born charges. A mode's diffusivity sums its couplings to the others by the heat flux, and we gave that sum's delta function a Gaussian's standard deviation of 0.33 meV, which is four spacings of the lower half of the modes. The modes have Bose–Einstein statistics, and the structure is frozen at every temperature. Anharmonicity, the long free paths of sound waves, any electrons' heat and a film's interfaces are left out.", "known_error": "It usually reads low, and it failed its check on changes. For about 35 chalcogenide glasses and films at room temperature, it gave a median of about 0.75 of the measured value, and 0.6 to 1.15 for eight in ten. Most bulk selenides read about 0.7, as did Ge₂Sb₂Te₅, the best-measured film, while one laboratory's films and two Te-rich glasses mostly read high. It followed the changes among bulk Ge–Ga–Se glasses, but among like tellurides it did worse than assuming none. Other temperatures are unchecked, and many such glasses soften or crystallise below 600 K. Those checks were on cells that learned potentials had cooled, and none has tested cells that DFT cooled.", "at_300_k_w_per_m_k": 0.135, "along_x_y_and_z_at_300_k_w_per_m_k": [0.152, 0.125, 0.129], "by_temperature_w_per_m_k": {"100 K": 0.125, "150 K": 0.131, "200 K": 0.133, "250 K": 0.135, "300 K": 0.135, "400 K": 0.136, "500 K": 0.136, "600 K": 0.137}}, "dielectric_response": {"method": "Perturbation theory in r²SCAN+rVV10 by our DFT code, on one shifted k-point, with the ions' part from the harmonic modes at Γ. One soft mode can dominate that part in a cell.", "known_error": "These weren't checked against measurements, and defect levels in a quenched cell's gap can inflate them. In 99 chalcogenide cells the electronic constant was a median 6% above that of a method in VASP, and the static one 9%. In this cell, the program warned that the k-points may be too few for this response.", "electronic_dielectric_constant": 8.56, "static_dielectric_constant": 15.4, "mean_born_charges_e": {"Sb": 2.87, "Se": -0.72}}, "run_times": ["r²SCAN+rVV10 relaxation, perturbation theory with a field and Allen–Feldman sums in our DFT code (100 atoms): 3,070 s on 16 vCPUs (Intel Xeon)."]}